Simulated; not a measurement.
{"formula": "PtAgZn6", "space_group": "P-6m2", "property": "electric field gradients and quadrupole couplings", "method": {"name": "r²SCAN", "program": "dft", "known_error": "These runs use's own PAW data, which differ from the ground state's."}, "notes": ["The gradients are for atoms at rest. Vzz is the tensor's principal value of largest size. A coupling is the size of eQVzz/h, for the isotope's tabulated quadrupole moment Q (Stone, IAEA, INDC(NDS)-0833, 2021). A site's number counts its element's sites in the structure's order.", "Spin–orbit coupling is left out, which can move the gradients at and beside Pt. In our tests it moved some heavy elements' by next to nothing, and Bi's in Bi₂Se₃ by over half.", "We haven't compared a gradient at Pt with measurement, so the known error doesn't cover it."], "caution": "Some of these results are doubtful; see the notes after them.", "values": {"sites": {"Pt": {"Vzz_1e21_V_per_m2": -2.31, "asymmetry": 0.0, "Vzz_axis": "along c"}, "Ag": {"Vzz_1e21_V_per_m2": 0.6, "asymmetry": 0.0}, "Zn1": {"Vzz_1e21_V_per_m2": -2.85, "asymmetry": 0.14, "isotope": "67Zn", "quadrupole_coupling_size_MHz": 8.4, "highest_NQR_line_MHz": 2.51}, "Zn2": {"Vzz_1e21_V_per_m2": -1.13, "asymmetry": 0.98, "isotope": "67Zn", "quadrupole_coupling_size_MHz": 3.34, "highest_NQR_line_MHz": 0.886}}}, "structure": {"cell": {"a": 5.466, "c": 4.428}, "sites": [["Pt", "1a", 0, 0, 0], ["Ag", "1d", "1/3", "2/3", 0.5], ["Zn", "3j", 0.5011, 0.4989, 0], ["Zn", "3k", 0.8338, 0.1662, 0.5]], "relaxed_in": "r²SCAN", "starting_structure": "a calculated one from the Alexandria database"}, "ground_state": {"method": "r²SCAN", "program": "dft", "energy_above_hull_meV_per_atom": 48, "magnetic_order": "none"}, "notes_on_the_results": {"notes": ["By Löwdin's projections in the DFT code, Pt's d orbitals hold 9.38 electrons, and dxy + dx²−y² − (dxz + dyz)/2 − dz² is −0.01, with z along the axis of Vzz. These counts move charge from anions to cations, so they compare only between sites with like neighbours, and to about 0.03 electron. A positive imbalance makes Vzz more positive, but uneven p orbitals, which aren't counted, often outweigh it.", "The gradient at Pt is what is left of large parts that cancel.", "At Ag, Zn1 and Zn2, a coarser mesh of k-points may change the gradient by up to a quarter, or by 0.04 × 10²¹ V/m² where it is small.", "Where the asymmetry is near 1, Vzz's sign and axis say little."]}, "run_times": {"this_property": ["r²SCAN single point with electric field gradients (8 atoms, 4,275 k-points): 54 s on 4 vCPUs (Intel Xeon).", "r²SCAN single point with electric field gradients on a coarser k-mesh as a check (8 atoms, 2,160 k-points): 26 s on 4 vCPUs (Intel Xeon).", "r²SCAN single point (8 atoms, 891 k-points): 27 s on 4 vCPUs (AMD EPYC).", "Together these used 7.1 vCPU-minutes."]}}